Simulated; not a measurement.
{"formula": "KIn4", "space_group": "I4/mmm", "property": "optical response and colour of a metal", "method": {"name": "r²SCAN", "program": "dft", "known_error": "In our tests on 21 metals, its reflectance near 633 nm missed the measured one by 4 percentage points in the median, but by 19 to 28 in copper, TiN and AuAl₂, and in an earlier test by 38 in VN."}, "notes": ["The spectrum is that of independent particles, without local fields or spin–orbit coupling. The free electrons' damping isn't calculated, but taken as 0.1 eV. The transitions between bands are smeared by 0.1 eV, and their lifetimes, which would smooth peaks and dips, are left out.", "A reflectance is a flat surface's at normal incidence, and the colour is that of its mirror reflection in daylight. They and ε are means over polarisations. The film is free-standing and has that mean ε, and the sunlight is AM1.5G. The sphere is far smaller than the wavelength, and a value for a range is a mean over photon energy. The dip is the lowest clear local minimum from 390 to 750 nm, and its place is only rough.", "The lowest plasmon is taken as the first energy at which ε₁ rises through zero with an ε₂ under 2, or under 5 if that zero is sharp. The strongest peak of energy loss can lie far higher. Over 8 eV ε₁ often grazes zero, so the plasmon can be many eV wide, and another zero could have counted. Its energy hasn't been tested against measurement."], "structure": {"cell": {"a": 4.846, "c": 12.755}, "sites": [["K", "2a", 0, 0, 0], ["In", "4d", 0, 0.5, 0.25], ["In", "4e", 0, 0, 0.3879]], "relaxed_in": "r²SCAN", "starting_structure": "a calculated one from the Materials Project"}, "values": {"unscreened_plasma_energy_of_free_electrons_eV": 4.67, "least_unscreened_plasma_energy_over_polarisations_eV": 2.7, "polarisation_of_plasmon_and_onset": "across c", "lowest_plasmon_eV": 10.5, "interband_onset_eV": null, "reflectance_percent": {"450 nm": 55, "550 nm": 64, "633 nm": 60, "650 nm": 60}, "permittivity_at_633_nm": {"ε1": -0.28, "ε2": 26}, "dip_in_reflectance": {"wavelength_nm": 440, "reflectance_percent": 55}, "interband_ε2": {"0.5 eV": 46, "0.75 eV": 19, "1 eV": 9.9, "1.25 eV": 30, "1.5 eV": 19, "2 eV": 25, "3 eV": 15, "5 eV": 3.1}, "plasmonic_quality_−ε1/ε2_at_633_nm": 0.01, "colour_CIELAB": {"L*": 83, "a*": -3, "b*": 6, "C*": 7}, "sunlight_absorbed_by_an_opaque_piece_percent": 38, "daylight_through_a_10_nm_film_percent": 20, "width_of_hyperbolic_range_eV": 0.0, "absorption_of_a_small_sphere_in_water_um2_per_um3": {"400 to 700 nm": 16, "700 to 1350 nm": 4.9}, "mean_interband_ε2_from_800_to_2500_nm": 21}, "ground_state": {"method": "r²SCAN", "program": "dft", "energy_above_hull_meV_per_atom": 0, "magnetic_order": "none"}, "notes_on_the_results": {"notes": ["The free electrons' plasma energy is 4.67 eV (5.4 across c and 2.7 along c). The plasmon is given for light polarised across c, where the crystal conducts best. That polarisation's ε₁ first rises through zero at 1.05 eV, but with an ε₂ of 14 that is too damped to count as a plasmon. The lowest zero that is sharp, or has little loss, is the plasmon at 10.50 eV.", "Up to 8 eV, the mean ε₂ of the transitions between bands has local peaks of 30 at 1.3 eV and 25 at 2.0 eV. For light polarised across c, the ε₂ of the transitions between bands is already over 1 at 0.3 eV, the lowest energy that is looked at, so no onset is given. A clear window, in which it stays under 1 just above the plasmon, is looked for only where the plasmon lies under 5 eV.", "At 633 nm, by axis, ε is −6.5 + 18i across c and 12 + 41i along c.", "Between 0.5 and 5 eV, a small sphere of it in water absorbs with its most prominent peak at 1.02 eV, where its cross-section for each volume is 8.2 μm² per μm³ and ε is −5.2 + 12i for the polarisation that absorbs most. By 5 eV that cross-section has risen further, to 144. The sphere's plasmon needs ε₁ near −3.5 and a small ε₂.", "From 1.24 eV to 2.16 eV, ε₁ is negative for one polarisation and positive for another, and that is the widest of several such stretches. But to count as hyperbolic it has to be larger in size than ε₂ in both, and no such range is 0.05 eV wide. Within that stretch it comes nearest at 1.48 eV, where ε is −14 + 24i across c and 25 + 13i along c."]}, "run_times": {"this_property": ["r²SCAN single point with independent-particle optics (5 atoms, 400 k-points, 41 empty bands): 5.4 min on 4 vCPUs (AMD EPYC)."]}}